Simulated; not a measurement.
{"formula": "KZn4P3", "space_group": "R-3m", "property": "band gap", "method": {"name": "HSE06, without phonons or spin–orbit coupling, but for the values that name the coupling", "program": "dft", "known_error": "In our tests on 150 semiconductors to which it gave 1 to 4 eV, HSE06 missed the measured gap by 0.3 eV on average, and was up to about 1 eV too narrow in ionic ones."}, "notes": ["Coordinates of k are in the reciprocal axes of the conventional cell."], "caution": "The crystal's structure or ground state is in some doubt; see the notes after the results.", "structure": {"cell": {"a": 4.015, "c": 34.23}, "sites": [["K", "3a", 0, 0, 0], ["Zn", "6c", 0, 0, 0.1964], ["Zn", "6c", 0, 0, 0.4134], ["P", "3b", 0, 0, 0.5], ["P", "6c", 0, 0, 0.265]], "relaxed_in": "r²SCAN", "starting_structure": "a measured one from the Crystallography Open Database"}, "values": {"band_gap_eV": 1.2, "gap_type": "indirect", "valence_top_at": "Γ", "conduction_bottom_at": "zone-boundary point k = (0, 0.5, 1)", "least_direct_gap_eV": 1.42, "least_direct_gap_at": "Γ", "band_gap_with_spin_orbit_eV": 1.19}, "ground_state": {"method": "r²SCAN", "program": "dft", "energy_above_hull_meV_per_atom": 0, "band_gap_eV": 0.73, "magnetic_order": "none"}, "notes_on_the_results": {"notes": ["The gap with spin–orbit coupling is HSE06's, less the 0.01 eV that the coupling takes from the gap in r²SCAN on this structure.", "The remaining notes are on the crystal's structure and ground state.", "Learned potentials relaxed some other structures of this formula and put them higher, and DFT didn't calculate them, so one may still be lower."]}, "run_times": {"this_property": ["HSE06 single point with band energies (8 atoms, 98 k-points, bands at 2 k-points): 11 s on 16 vCPUs (AMD EPYC).", "r²SCAN+SOC single point with band energies (8 atoms, 98 k-points, with a search for the band edges over many further k-points): 6 s on 16 vCPUs (AMD EPYC).", "Together these used 4.5 vCPU-minutes.", "Of these, the runs added for a study of the band edges with spin–orbit coupling (methods run: r²SCAN+SOC) used 96 vCPU-seconds.", "A calculation may also rest on runs that weren't added for it."]}}